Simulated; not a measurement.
{"formula": "Ag3Bi2SnSe6", "space_group": "C2/m", "property": "plasma frequency and Fermi velocity", "method": {"name": "r²SCAN", "program": "The DFT code and BoltzTraP2 26.3.1", "known_error": "In our tests on 28 metals, its plasma frequencies missed the measured ones by 13% in the median and were mostly too high, most of all in the magnets Fe and FeSn, at 1.7 and 2.6 times the measured."}, "notes": ["BoltzTraP2 interpolated the bands from 205 irreducible k-points. The sums over the Fermi surface are at 300 K, without spin–orbit coupling. The plasma frequency is Drude's, unscreened. All electrons are taken to have one mean free path λ, which isn't calculated. Correlations that make electrons heavier are left out."], "structure": {"cell": {"a": 17.752, "b": 4.119, "c": 8.135, "beta": 101.87}, "sites": [["Ag", "2a", 0, 0, 0], ["Ag", "4i", 0.3319, 0, 0.6644], ["Bi", "4i", 0.3349, 0, 0.1676], ["Sn", "2c", 0, 0, 0.5], ["Se", "4i", 0.1642, 0, 0.0919], ["Se", "4i", 0.1674, 0, 0.5757], ["Se", "4i", 0.4959, 0, 0.7523]], "relaxed_in": "r²SCAN", "starting_structure": "a calculated one from the Alexandria database"}, "values": {"plasma_frequency_eV": 2.62, "rms_fermi_velocity_1e5_m_per_s": 5.82, "resistivity_times_mean_free_path_1e-16_ohm_m2": 42.3, "lowest_plasma_frequency_eV": 2.34, "highest_plasma_frequency_eV": 2.92, "resistivity_times_mean_free_path_along_best_axis_1e-16_ohm_m2": 34.5, "resistivity_times_mean_free_path_along_worst_axis_1e-16_ohm_m2": 51.8}, "ground_state": {"method": "r²SCAN", "program": "dft", "energy_above_hull_meV_per_atom": 14, "magnetic_order": "none"}, "notes_on_the_results": {"notes": ["The plasma frequency is 2.92 eV at 9° from [101], 2.57 along b and 2.34 at 23° from c, with a root mean square of 2.62. On their own k-mesh, these sums have 0.19 states per eV and atom at the Fermi level.", "The resistivity times λ is 34.5 × 10⁻¹⁶ Ω m² at 8° from [101], 44.3 along b and 51.8 at 22° from c, with a harmonic mean of 42.3."]}, "run_times": {"this_property": ["r²SCAN single point with band energies, 3 runs (12 atoms, 160 k-points): from 18 s (bands at 82 k-points) to 34 s (bands at 320 k-points) on 16 vCPUs (AMD EPYC), summing to 76 s.", "BoltzTraP2, band interpolation and Boltzmann transport, 2 runs (12 atoms, 3 bands): 3 s (205 irreducible k-points) and 4 s (82 irreducible k-points) on 4 vCPUs (AMD EPYC).", "Together these used 21 vCPU-minutes."]}}